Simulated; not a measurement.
{"formula": "Ti3InN", "space_group": "Pm-3m", "property": "dilute substitutional solute", "of": {"solute": "Zr"}, "method": {"name": "r²SCAN supercell, relaxed in a fixed cell and corrected for its strain", "program": "dft", "known_error": "In pure non-magnetic metals, plain r²SCAN missed 22 measured heats of solution by 0.13 eV on average and up to 0.5, 32 changes of volume by 0.6 Å³ and up to 3.8, with transition metals' the worst, and 18 bindings with a vacancy by 0.07 eV and up to 0.2, and all three heats at saturation were 0.3 to 0.7 eV too high; no compound was checked; no magnet was checked in this functional."}, "notes": ["One atom of Zr took the place of one of Ti or In or N in an antiferromagnetic supercell of 60 atoms that repeats every 9.5 Å, and the atoms were relaxed in the fixed cell. Each of four unlike sites was calculated.", "The remaining notes are on the crystal's structure and ground state.", "A real form can lie above another if it is made at high pressure or temperature. DFT can also misrank two forms, as r²SCAN puts rutile above anatase, and hcp Co above bcc."], "caution": "Some of these results are doubtful; see the notes after them.", "values": {"replaces": "Ti", "heat_of_solution_from_its_element_eV": -0.06, "chemical_potential_of_the_replaced_atom_for_that_heat_from_its_element_eV": -0.16, "heat_of_solution_at_saturation_eV": 0.34, "change_of_volume_Å3_per_solute_atom": 6.4}, "structure": {"cell": {"a": 4.194}, "sites": [["Ti", "3c", 0, 0.5, 0.5], ["In", "1a", 0, 0, 0], ["N", "1b", 0.5, 0.5, 0.5]], "relaxed_in": "r²SCAN", "starting_structure": "a calculated one from the Materials Project"}, "ground_state": {"method": "r²SCAN", "program": "dft", "energy_above_hull_meV_per_atom": 28, "magnetic_order": "antiferromagnetic"}, "notes_on_the_results": {"notes": ["Those differ slightly, which adds to the error of any difference between the runs, and can by itself fail a check.", "Its heat of solution on Ti is −0.06 eV, counted from ω-Zr (space group P6/mmm, lower in r²SCAN than its usual form), so dissolving it gives off heat. By these energies the host lies above a mixture of other phases, and so can't grow in equilibrium. The conditions that those would set stand in for its growth, with a chemical potential, counted from the element at 0 K, of −0.16 eV for Ti. The heat would be 0.28 eV on Ti, 0.49 eV on In and 5.05 eV on N. At saturation the heat on Ti is 0.34 eV, with chemical potentials, counted from the elements at 0 K, of −0.40 eV for Zr and −0.16 eV for Ti, in equilibrium with solid Ti₂N from the Materials Project, solid Ti₆In₂N (structure by analogy), solid Ti₂InN from the Materials Project and solid ZrIn from the Materials Project. That heat depends on how stable solid Ti₆In₂N really is, for which only a predicted structure was used. The higher the heat at saturation, the less dissolves. The host lies 25 meV per atom above its competing phases of other formulas, and is taken as level with them for the chemical potentials, which is a convention: setting them by the host and some of those phases could move a heat by many times that much.", "With the Zr on Ti, relaxing moves the nearest atoms: 2 N by 0.12 Å outwards. The Zr stays on the site, and as nearest neighbours has 2 N at 2.25 Å. By the cell's stress and the host's bulk modulus, each atom of Zr would swell the crystal by 6.4 Å³, or 43% of a mean atom's volume. For the fixed cell's strain, 0.01 eV has been taken off its energy there. The Zr has next to no moment.", "On Ti the Zr would change the volume by +7.1 Å³, and has 2 N at 2.17 Å. On In it would change the volume by +1.6 Å³, and has 12 Ti at 2.93 to 3.05 Å. On N it would change the volume by +26.1 Å³, ends 1.25 Å off the site, and has 3 Ti at 2.15 to 2.45 Å.", "No site between the atoms was calculated. Each cell was relaxed again after the Zr had been pushed 0.3 Å off its place, so that no symmetry could hold it. That lowered the cell's energy by 2.41 eV for the lone Zr on N, and the results above are for that form. A lower form may still have been missed. Zero-point motion and the entropy of vibrations are left out.", "The remaining notes are on the crystal's structure and ground state.", "The crystal lies 28 meV per atom above another structure of this formula, one from OQMD in space group Cmcm.", "DFT often gives a metal weak moments that the real one lacks, so this one's may not be real.", "In its magnetic order, a distortion strains the crystal by up to 2.8% and shifts atoms by up to 0.02 Å, which is averaged out in the structure that is given."]}, "run_times": {"this_property": ["Choice of a supercell: 3 s on 16 vCPUs (AMD EPYC).", "r²SCAN single point (10 atoms, 960 k-points, spin-polarised): 79 s on 16 vCPUs (AMD EPYC).", "r²SCAN single point, 17 runs (spin-polarised): from 74 s (10 atoms, 960 k-points) to 12 min (60 atoms, 160 k-points) on 16 vCPUs (AMD EPYC), summing to 63 min.", "r²SCAN relaxation in a fixed cell, 12 runs (60 atoms, 3×3×3 k-mesh, spin-polarised): from 2.0 min (4 steps) to 8.1 min (10 steps) on 16 vCPUs (AMD EPYC), summing to 41 min.", "r²SCAN relaxation in a fixed cell, with its SCF unconverged (60 atoms, 3×3×3 k-mesh, spin-polarised, 2 steps): 39 min on 16 vCPUs (AMD EPYC).", "r²SCAN relaxation in a fixed cell (60 atoms, 3×3×3 k-mesh, spin-polarised, 17 steps): 3.2 h on 32 vCPUs (AMD EPYC).", "Together these used 142 vCPU-hours.", "Its runs, timed or not, include those on the perfect crystal, but not any shared ones behind its elements' energies and its competing phases."]}}